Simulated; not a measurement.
{"formula": "Rb2SnAsH", "space_group": "P2_1/m", "property": "Mössbauer parameters", "of": {"nucleus": "119Sn"}, "method": {"name": "r²SCAN+rVV10", "program": "dft", "known_error": "In our tests its isomer shifts missed 27 measured ones by 0.12 mm/s on average, and its splittings were typically a quarter off, and too large for tin(II)."}, "notes": ["The parameters are for atoms at rest. Velocities are for the γ ray of 23.87 keV. The splitting has the sign of eQVzz, for the excited level's tabulated quadrupole moment Q of −132 mb (Stone, IAEA, INDC(NDS)-0833, 2021).", "The isomer shift is against CaSnO₃ or SnO₂, from the density at the nucleus by a straight line that is fitted to the measured shifts of 27 sites. How well it ranks similar crystals hasn't been tested.", "Spin–orbit coupling is left out, which can move the gradients at and beside Sn. In our tests it moved some heavy elements' by next to nothing, and Bi's in Bi₂Se₃ by over half."], "caution": "The crystal's structure or ground state is in some doubt; see the notes after the results.", "structure": {"cell": {"a": 6.907, "b": 4.174, "c": 10.957, "beta": 101.4}, "sites": [["Rb", "2e", 0.205, 0.25, 0.4016], ["Rb", "2e", 0.7183, 0.25, 0.9418], ["Sn", "2e", 0.685, 0.25, 0.3056], ["As", "2e", 0.1593, 0.25, 0.799], ["H", "2e", 0.4352, 0.25, 0.2071]], "relaxed_in": "r²SCAN+rVV10", "starting_structure": "a calculated one from the Alexandria database"}, "values": {"sites": {"Sn": {"isomer_shift_mm_per_s": 2.18, "quadrupole_splitting_mm_per_s": 1.51, "Vzz_1e21_V_per_m2": -18.1, "asymmetry": 0.16, "Vzz_axis": "along c"}}}, "ground_state": {"method": "r²SCAN+rVV10", "program": "dft", "energy_above_hull_meV_per_atom": 0, "magnetic_order": "none"}, "notes_on_the_results": {"notes": ["By Löwdin's projections, Sn's valence shell holds 1.55 s and 2.65 p electrons, of which the p orbital along the axis of Vzz holds 1.15 electrons, and the two across it 0.75 each on average. These counts move charge from anions to cations, so they compare only between sites with like neighbours, and to about 0.03 electron. In our tests such counts followed large changes of a gradient, but not always those of about 10%. In a few test crystals an s electron was worth about +3.6 mm/s of shift, and a p electron −0.4.", "The remaining notes are on the crystal's structure and ground state.", "At its size, the gap in r²SCAN+rVV10 is typically 20 to 40% too narrow, by our tests, and can be under half the real one."]}, "run_times": {"this_property": ["r²SCAN+rVV10 single point with electric field gradients (10 atoms, 140 k-points): 7 s on 16 vCPUs (AMD EPYC).", "r²SCAN+rVV10 single point (10 atoms, 140 k-points): 8 s on 16 vCPUs (AMD EPYC).", "Together these used 4.0 vCPU-minutes."]}}